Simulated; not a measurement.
{"formula": "Mg2SiO4", "space_group": "Fd-3m", "property": "point defect", "of": {"defect": "Cl on O's site"}, "method": {"name": "HSE06 supercell at one k-point, with the atoms held where r²SCAN left them after a search in PBEsol, and corrected for its size", "program": "VASP 6.6.1, with our DFT code for the band gap and the permittivities, and pydefect 0.10.1 for the correction", "known_error": "Twenty donors' levels were 0.13 eV from measured ones on average, but the eight deeper than 0.1 eV were 0.3 off and the worst 1.2."}, "notes": ["Charges from +1 to −1 were calculated, in a supercell of 84 atoms whose images lie 9.9 Å apart. There, at one mean-value k-point, away from Γ, VASP relaxed eleven defect structures with PBEsol, and then, with r²SCAN, the best at each charge that the defect held. A relaxation stops, often at its first step in the second functional, once it is predicted to gain under 4 meV more in the first or 8 meV in the second, and that gain is counted. One that runs out of steps may have up to 50 meV left. The size correction (after Kumagai and Oba) uses a static permittivity of 7.5.", "Only the nearest neighbours are listed, so longer bonds may be left out.", "The remaining notes are on the crystal's structure and ground state.", "A real form can lie above another if it is made at high pressure or temperature. DFT can also misrank two forms, as r²SCAN puts rutile above anatase, and hcp Co above bcc.", "The gap in r²SCAN is typically 20 to 30% too narrow, by our tests."], "caution": "Some of these results are doubtful; see the notes after them.", "values": {"host_band_gap_eV": 6.98, "stable_charges": [1, -1], "further_charges_may_be_stable": true, "transition_levels": [{"charges": "+1/-1", "above_valence_band_eV": 5.57, "below_conduction_band_eV": 1.42}]}, "structure": {"origin_choice": 2, "cell": {"a": 8.061}, "sites": [["Mg", "16c", 0, 0, 0], ["Si", "8b", 0.375, 0.375, 0.375], ["O", "32e", 0.2558, 0.2558, 0.2558]], "relaxed_in": "r²SCAN", "starting_structure": "a calculated one from the Materials Project"}, "ground_state": {"method": "r²SCAN", "program": "our DFT code", "energy_above_hull_meV_per_atom": 55, "magnetic_order": "none"}, "notes_on_the_results": {"notes": ["VASP then ran HSE06 on three of the defect's structures and on the perfect cell, with the atoms held. Those are the states that were stable in r²SCAN or might become so, and the hybrid hasn't tested any other charge. The valence-band top is the perfect cell's highest level, moved by r²SCAN's step from its k-point to the true top, and the gap of 7.0 eV is HSE06's by our DFT code.", "As the Fermi level rises through the gap, the defect's charge goes from +1 to −1. (+1/−1) lies 5.57 eV above the valence-band top and 1.42 eV below the conduction-band bottom. It takes more than one electron at once, but there the charge 0 lies 0.04 eV higher, so near that a negative U isn't shown.", "Counting from the valence-band top, the study from r²SCAN's energies, in the same gap, has (+1/0) at 4.67 eV; (0/−1) unsettled at 6.58 eV. That study's energy at a charge of 0 isn't plain r²SCAN's, whose self-interaction tends to spread a carrier. The trapped electron's energy is taken from its orbital, as calculated in the same structure without that carrier. Not all of that study's levels are settled.", "At a charge of +1, it has 1 Si at 2.11 Å and 3 Mg at 2.30 Å, where O had 1 Si at 1.66 Å and 3 Mg at 2.06 Å. At a charge of −1, it has 3 Mg at 2.27 to 2.31 Å and 1 Si at 2.62 Å, where O had 1 Si at 1.66 Å and 3 Mg at 2.06 Å, and one Si atom has moved 1.0 Å away from the defect's site.", "With self-interaction taken out, the study in r²SCAN traps an electron 2.31 eV from the conduction-band bottom, at a charge of 0. Methods can differ by half an eV or more on such a carrier, even on one structure.", "HSE06 often makes so wide a gap too narrow, by a few tenths of an eV or, in the widest, by over 2 eV, so levels may lie further from one edge or both than is given, and one just inside the true gap may be missed.", "The remaining notes are on the crystal's structure and ground state.", "The crystal lies 55 meV per atom above another structure of this formula, a measured one (COD 9014297) in space group Pnma."]}, "run_times": {"this_property": ["Our DFT code, r²SCAN single point (14 atoms, 4×4×4 k-mesh): 2 s on 4 vCPUs (AMD EPYC 9R45).", "Our DFT code, HSE06 single point with band energies (14 atoms, 4×4×4 k-mesh, bands at 1 k-point): 18 s on 16 vCPUs (AMD EPYC).", "Our DFT code, r²SCAN single point with band energies (14 atoms, 5×5×5 k-mesh, bands at 4 k-points): 6 s on 4 vCPUs (AMD EPYC).", "Our DFT code, r²SCAN DFPT Γ-point phonons, permittivity and Born charges with their ground state (14 atoms, 4×4×4 k-mesh, further k-points of its own for the field's response): 22 s on 4 vCPUs (AMD EPYC 9R45).", "pydefect, finite-size charge corrections, 16 runs: 2 to 3 s each on 4 vCPUs (AMD EPYC), summing to 36 s.", "Its runs, timed or not, include those on the perfect crystal, and the semilocal search for the defect's structures."]}}